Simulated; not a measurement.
{"formula": "C10H12Cl2N4O2Zn", "space_group": "P-1", "property": "refractive index and optical absorption", "method": {"name": "r²SCAN+rVV10 by independent particles, moved to HSE06's gap, without excitons, local fields, phonons or spin–orbit coupling", "program": "dft", "known_error": "In our tests on three crystals of molecules or rare-gas atoms the refractive index was 6 to 9% too high, partly because their relaxed cells are denser than the measured ones."}, "notes": ["Local fields, which are strong in a molecule or a molecular ion, would lower the index most along its bonds, and can halve the birefringence, though they hardly changed a carbonate's.", "The onsets rest on HSE06's gap, which is too narrow in such crystals, and leave out excitons, which lower a real edge and so take back much of that error, or reverse it. In our two tests, that gap lay 0.3 and 0.4 eV above the measured edge of absorption.", "Coordinates of k are in the reciprocal axes of the conventional cell.", "The remaining notes are on the crystal's structure and ground state.", "In a crystal of molecules, the gap in r²SCAN+rVV10 was typically 35 to 45% narrower than by G₀W₀ in our tests."], "structure": {"cell": {"a": 7.158, "b": 9.489, "c": 11.224, "alpha": 107.42, "beta": 107.78, "gamma": 103.19}, "sites": [["Zn", "2i", 0.0706, 0.3642, 0.3691], ["C", "2i", 0.0578, 0.3224, 0.9387], ["C", "2i", 0.0839, 0.2042, 0.9844], ["C", "2i", 0.1755, 0.0121, 0.3888], ["C", "2i", 0.1792, 0.375, 0.8743], ["C", "2i", 0.2313, 0.1372, 0.9649], ["C", "2i", 0.3063, 0.108, 0.3405], ["C", "2i", 0.3248, 0.3051, 0.8519], ["C", "2i", 0.3493, 0.1861, 0.8976], ["C", "2i", 0.4021, 0.4527, 0.294], ["C", "2i", 0.4554, 0.3472, 0.7791], ["O", "2i", 0.4164, 0.3145, 0.292], ["O", "2i", 0.4535, 0.738, 0.2647], ["N", "2i", 0.2748, 0.2383, 0.3395], ["N", "2i", 0.2839, 0.5114, 0.3428], ["N", "2i", 0.4484, 0.0596, 0.3043], ["N", "2i", 0.4756, 0.4883, 0.7651], ["H", "2i", -0.009, 0.1676, 0.0373], ["H", "2i", 0.0604, 0.6283, 0.0479], ["H", "2i", 0.0428, 0.0485, 0.3912], ["H", "2i", 0.1203, 0.8874, 0.3232], ["H", "2i", 0.1547, 0.4664, 0.8387], ["H", "2i", 0.257, 0.0478, 1.0025], ["H", "2i", 0.2708, 1.0281, 0.4919], ["H", "2i", 0.2896, 0.6172, 0.3379], ["H", "2i", 0.3919, 0.5552, 0.7951], ["H", "2i", 0.4654, 0.1351, 0.8835], ["H", "2i", 0.4557, 0.9527, 0.2998], ["H", "2i", 0.4521, 0.8737, 0.722], ["Cl", "2i", 0.0003, 0.33, 0.5392], ["Cl", "2i", 0.2333, 0.7479, 0.8212]], "relaxed_in": "r²SCAN+rVV10", "starting_structure": "a measured one from the Crystallography Open Database"}, "values": {"refractive_index_at_long_wavelengths": 1.74, "electronic_permittivity": 3.04, "refractive_index_at_589_nm": 1.78, "refractive_index_at_589_nm_by_polarisation": {"at 56° from c": 1.56, "at 36° from b": 1.87, "at 35° from c": 1.9}, "birefringence_at_long_wavelengths": 0.308, "birefringence_at_589_nm": 0.345, "abbe_number": 26, "onset_of_direct_absorption_at_1_per_μm_eV": 4.22, "onset_above_band_gap_eV": 0.03, "onset_of_direct_absorption_at_10_per_μm_eV": 4.81, "direct_absorption_at_589_nm_per_μm": 0, "efficiency_of_an_ideal_solar_cell_0.5_μm_thick_by_direct_absorption_percent": 0.0}, "ground_state": {"method": "r²SCAN+rVV10", "program": "dft", "energy_above_hull_meV_per_atom": 219, "magnetic_order": "none"}, "notes_on_the_results": {"notes": ["Every transition is moved up by 0.96 eV, which makes the least direct gap 4.22 eV, as in HSE06. The band gap in HSE06 is 4.19 eV, and without phonons nothing is absorbed between the two.", "The transition across r²SCAN+rVV10's least direct gap, at a point near k = (0.33, 0.33, 0), is weak: its Kane energy 2|p|²/m is 0.02 eV, as a mean over polarisations. The first transition at that point whose mean Kane energy is 1 eV or more lies 0.87 eV higher.", "Some polarisation reaches 1 per μm at 4.22 eV, and at 4.80 eV all of them do, a spread of 0.58 eV. The first polarisation lies at 11° from b and the last at 60° from a, 85° apart.", "Up to 11 eV, the mean ε₂, smoothed by 0.1 eV, has peaks of 4.1 at 5.1 eV, 3.2 at 6.3 eV and 1.3 at 7.4 eV."]}, "run_times": {"this_property": ["HSE06 single point with band energies (62 atoms, 12 k-points, bands at 9 k-points): 24 s on 32 vCPUs (AMD EPYC).", "r²SCAN+rVV10 single point with independent-particle optics (62 atoms, 36 k-points, 264 bands, k·p interpolation between the k-points): 92 s on 16 vCPUs (Intel Xeon).", "r²SCAN+rVV10 single point with independent-particle optics (62 atoms, 36 k-points, 1 k-point for the optics, 88 empty bands): 69 s on 16 vCPUs (Intel Xeon).", "Together these used 56 vCPU-minutes."]}}